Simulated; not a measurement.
{"formula": "K3Sn5Cl3F10", "space_group": "Cmcm", "property": "effective masses", "method": {"name": "r²SCAN+rVV10 without spin–orbit coupling or phonons, as the bare bands' conductivity masses, averaged over each edge's carriers at 300 K", "program": "The DFT code and BoltzTraP2 26.3.1", "known_error": "We have no test on bands as narrow as its holes', whose masses depend strongly on the functional, and whose real carriers often hop as small polarons, while in our tests the electrons' masses of 12 semiconductors were 8% off HSE06's."}, "notes": ["The layers lie in the ac plane.", "A carrier's mass is the harmonic mean over directions.", "The distance to the next band is the least at one k-point, among the states within 0.1 eV of the edge.", "Spin–orbit coupling on its heavy atoms can change the masses markedly.", "Values are capped at 50 mₑ. A heavier mass is only rough, and the interpolation's noise can make it far too light.", "Coordinates of k are in the reciprocal axes of the conventional cell.", "The remaining notes are on the crystal's structure and ground state.", "The gap of a halide in r²SCAN+rVV10 is typically 25 to 35% too narrow, by our tests."], "values": {"electron_mass_mₑ": 1.0, "electron_masses_by_direction_mₑ": {"along c": 0.67, "along a": 0.79, "along b": 5.4}, "electron_mass_within_layers_mₑ": 0.72, "electron_density_of_states_mass_mₑ": 1.2, "effective_density_of_conduction_states_at_300_K_per_cm3": 3.4e+19, "conduction_bottom_at": "zone-boundary point k = (0, 1, 0)", "distance_to_the_next_conduction_band_eV": 0.1, "hole_mass_mₑ": 3.5, "hole_masses_by_direction_mₑ": {"along c": 1.6, "along a": 4.3, "along b": "over 50"}, "hole_mass_within_layers_mₑ": 2.4, "hole_density_of_states_mass_mₑ": 5.6, "effective_density_of_valence_states_at_300_K_per_cm3": 3.4e+20, "valence_top_at": "Γ", "distance_to_the_next_valence_band_eV": 0.0}, "structure": {"cell": {"a": 4.264, "b": 18.889, "c": 20.405}, "sites": [["K", "4a", 0, 0, 0], ["K", "8f", 0, 0.4419, 0.1634], ["Sn", "4c", 0, 0.7962, 0.25], ["Sn", "8f", 0, 0.1315, 0.1495], ["Sn", "8f", 0, 0.3271, 0.4997], ["Cl", "4c", 0, 0.5785, 0.25], ["Cl", "8f", 0, 0.1793, 0.6137], ["F", "4c", 0, 0.3292, 0.25], ["F", "4c", 0, 0.9056, 0.25], ["F", "8f", 0, 0.0268, 0.129], ["F", "8f", 0, 0.1408, 0.0373], ["F", "8f", 0, 0.3754, 0.6007], ["F", "8f", 0, 0.428, 0.0333]], "relaxed_in": "r²SCAN+rVV10", "starting_structure": "a measured one from the Crystallography Open Database"}, "ground_state": {"method": "r²SCAN+rVV10", "program": "dft", "energy_above_hull_meV_per_atom": 0, "magnetic_order": "none"}, "notes_on_the_results": {"notes": ["Holes, whose edge lies at Γ: 1.62 mₑ along c, 4.27 along a and 96 along b, with a harmonic mean of 3.49. Within the layers the mass runs from 1.62 mₑ along c to 4.27 along a, with a harmonic mean of 2.35. Their density-of-states mass, with all bands and valleys, is 5.65 mₑ. At the edge's own wavevector, the next band lies 0.29 eV lower. Among the states within 0.1 eV of the edge, that vertical distance falls to zero."]}, "run_times": {"this_property": ["r²SCAN+rVV10 single point with band energies, 7 runs (42 atoms, 12 k-points): from 9 s (bands at 1 k-point) to 3.6 min (bands at 320 k-points) on 16 vCPUs (AMD EPYC), summing to 12 min.", "BoltzTraP2, band interpolation and Boltzmann transport (42 atoms, 5 bands, 543 irreducible k-points): 11 s on 4 vCPUs (AMD EPYC).", "Together these used 3.3 vCPU-hours."]}}